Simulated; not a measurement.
{"formula": "Na4Sc3CrTe8", "space_group": "R-3m", "property": "magnetic ground state among collinear orders", "method": {"name": "r²SCAN+rVV10", "program": "dft", "known_error": "On insulators without a U in our tests, it told rightly whether a magnet has a net moment or is an antiferromagnet in 124 of 135, missed measured ordered moments by 0.4 μB on average, and gave an order to 9 of 22 that really have none. Its competing phases and elements may have used any of our builds. Put on one zero, their energies agreed within 0.13 meV per atom in nine of ten, but about one magnetic run in fifty ended in another state."}, "notes": ["The moments are spins alone, and a site's is that within a sphere whose radius is about 0.4 of its atom's shortest bond.", "A label such as Te2 counts that element's sites, in the structure's order.", "The values with spin–orbit coupling rest on a further run, with no atom moved and the spins started along c. All the others leave it out.", "The ground state's band edges weren't searched for again with spin–orbit coupling, so its gap with that may be too wide. The ground state's two gaps alone don't show whether spin–orbit coupling has inverted the bands.", "Without a U, the gap in r²SCAN+rVV10 of a compound with moments on an open d shell can be several times too narrow.", "With spin–orbit coupling a gap in r²SCAN+rVV10 is usually too narrow, unless the bands are inverted, so it needn't be nearer the real one than the gap without."], "caution": "Some of these results are doubtful; see the notes after them.", "structure": {"cell": {"a": 8.342, "c": 22.177}, "sites": [["Na", "3a", 0, 0, 0], ["Na", "9e", 0.5, 0, 0], ["Sc", "9d", 0.5, 0, 0.5], ["Cr", "3b", 0, 0, 0.5], ["Te", "6c", 0, 0, 0.2414], ["Te", "18h", 0.1609, 0.8391, 0.5723]], "relaxed_in": "r²SCAN+rVV10", "starting_structure": "a calculated one from the Alexandria database"}, "values": {"magnetic_order": "antiferromagnetic", "kind_of_order_is_decided_in_this_method": true, "net_moment_μB_per_formula_unit": 0.0, "site_moments_μB": {"Cr": [3.24, -3.24], "Te2": [0.04, -0.04]}, "with_spin_orbit": {"sizes_of_spin_moments_μB": {"Cr": 3.24}}, "without_it_on_the_same_k_points": {"sizes_of_spin_moments_μB": {"Cr": 3.24}}, "list_of_orders": [{"order": "the ground state's order (spins opposed in 2/3 of the Cr–Cr pairs at 8.34 Å and 2/3 at 8.82 Å)", "energy_meV_per_magnetic_atom": -10.6}, {"order": "spins opposed in 2/3 of the Cr–Cr pairs at 8.34 Å and 1/3 at 8.82 Å", "energy_meV_per_magnetic_atom": -9.9}, {"order": "spins opposed in none of the Cr–Cr pairs at 8.34 Å and all at 8.82 Å", "energy_meV_per_magnetic_atom": -2.5}, {"order": "parallel spins", "energy_meV_per_magnetic_atom": 0}]}, "ground_state": {"method": "r²SCAN+rVV10", "program": "dft", "energy_above_hull_meV_per_atom": 20}, "notes_on_the_results": {"notes": ["By their coarse meshes of k-points, the list's energies can be several meV off.", "Spins are opposed in 2/3 of the Cr–Cr pairs at 8.34 Å and in 2/3 at 8.82 Å. The spins form alternating (012) layers, 6.1 Å apart. With its spins parallel, the net moment is 3.00 μB per formula unit, which counts the spin outside the spheres too.", "This is the lowest state found from four collinear starts. The list's distances and energies, per Cr, are from rougher runs with fewer k-points, on the structure relaxed from parallel spins. With the full k-points, and relaxed only where that promised a gain, this state lies 10.3 meV per Cr below parallel spins. Relaxing this order promised next to no gain, so its structure is the one to which the parallel start relaxed."]}}